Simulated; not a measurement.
{"formula": "CuF2", "space_group": "P2_1/c", "property": "lattice thermal conductivity", "of": {"temperature_K": 600}, "method": {"name": "the phonons' Boltzmann equation with three-phonon, four-phonon and isotope scattering but none by spins, and wave-like tunnelling between branches, on forces from r²SCAN", "program": "The DFT code, phono3py 4.13 and FourPhonon 1.3, with our own scripts for the force constants", "known_error": "In our tests near 300 K, some in PBEsol, crystals that were too anharmonic for this method or had imaginary modes came out at 0.3 to 4 times the measured value."}, "notes": ["The forces are those of the antiferromagnetic state that was calculated, at 0 K. Heat that the spins carry is left out, and so is their scattering of phonons. That scattering would lower the lattice's part, above all where the spins are disordered. In our test at 300 K, MnF₂, MnO and MnTe, and NiO and Fe₂O₃ with a U, came out at 0.7 to 1.4 times their measured conductivities, but Cr₂O₃ at 3.4 times.", "Wavevectors q are in the reciprocal axes of the conventional cell.", "The remaining notes are on the crystal's structure and ground state.", "r²SCAN can choose the wrong magnetic order, or give one to a crystal that really has none."], "caution": "Some of these results are doubtful; see the notes after them.", "structure": {"cell": {"a": 3.331, "b": 4.528, "c": 5.303, "beta": 120.58}, "sites": [["Cu", "2a", 0, 0, 0], ["F", "4e", 0.2483, 0.1993, 0.7904]], "relaxed_in": "r²SCAN", "starting_structure": "a measured one from the Crystallography Open Database"}, "values": {"conductivity_W_per_m_K": null}, "ground_state": {"method": "r²SCAN", "program": "dft", "energy_above_hull_meV_per_atom": 0, "magnetic_order": "antiferromagnetic"}, "notes_on_the_results": {"notes": ["The conductivity isn't settled, since in displacements as large as thermal motion's at 600 K the cubic forces are 30.7% of the harmonic ones, and we trust force constants of the lattice at rest only up to 30%. Its phonons' widths are on average 7.0% of their frequencies. The fitted force constants give no imaginary phonon.", "The solution itself came to 3.14 W/(m K), as a mean over directions. That and the figures below may be far off, and count as no values. In our tests, crystals that were too anharmonic mostly came out at 0.4 to 0.9 times their measured conductivities, but CuI at 4 times. The force constants were fitted to the forces in 118 randomly displaced supercells, with Born charges found by perturbation theory with PBEsol+U, on the crystal as relaxed in that, with a U of 7 eV on Cu.", "By direction, the solution came to 2.48 W/(m K) along a, 2.97 along b and 5.00 along c, and its principal values are 1.46, 2.97 and 5.00. The lowest lies 2° from the normal to b and c.", "The heat capacity is 3.46 MJ/(m³ K). In displacements as large as classical thermal motion's, the cubic forces are 31% of the harmonic ones. The strongest bonds set that figure, which says little of a loosely held atom. Over all the modes, most of which carry little heat, the phonons' widths are on average 7.0% of their frequencies. Four-phonon collisions make 22% of the scattering of those that carry the heat.", "Half of the heat is carried by phonons below 84 cm⁻¹, and nine tenths below 312, in a spectrum that reaches 590. Half is carried by free paths of over 4.0 nm, in modes that hold 4.0% of the heat capacity. Half is carried by phonons that are faster than 2.5 km/s, and half by those that live longer than 1.6 ps. These medians follow whichever modes still carry the heat, so more scattering can raise them. Those figures are of the mean over directions. In the worst one, half of the heat is carried by modes that hold 1.1% of the heat capacity, and the carriers' velocities have a median component that way of 1.6 km/s, and their lifetimes a median of 2.2 ps. In the best, those are 2.9%, 2.2 km/s and 1.4 ps.", "By frequency, in steps of 50 cm⁻¹ from zero, the shares of the heat are 25, 36, 15, 8, 4, 2, 3, 2 and 2%, with 4% above 450. By branch, counted from the lowest at each wavevector, the first 6 carry 31, 24, 12, 6, 4 and 3%, and the other 12 together 20%.", "These are the 8 modes with the largest shares of the heat on this mesh of 2,057 wavevectors, each with its number of equivalent wavevectors, its frequency, speed and lifetime, and their joint share: branch 3 at q = (0, 0, 1/11), ×2, 34 cm⁻¹, 5.4 km/s, 9.8 ps, 1.1%; branch 1 at q = (1/17, 0, 0), ×2, 13 cm⁻¹, 1.9 km/s, 67 ps, 1.0%; branch 3 at q = (1/17, 0, −1/11), ×2, 37 cm⁻¹, 5.6 km/s, 7.5 ps, 0.9%; branch 2 at q = (1/17, 0, −1/11), ×2, 21 cm⁻¹, 3.5 km/s, 19 ps, 0.9%; branch 3 at q = (0, 1/11, 0), ×2, 31 cm⁻¹, 4.5 km/s, 10.0 ps, 0.9%; branch 1 at q = (1/17, 1/11, −1/11), ×4, 23 cm⁻¹, 2.6 km/s, 18 ps, 0.9%; branch 1 at q = (1/17, 1/11, 1/11), ×4, 24 cm⁻¹, 3.4 km/s, 11 ps, 0.8%; branch 3 at q = (1/17, 1/11, −1/11), ×4, 52 cm⁻¹, 5.5 km/s, 3.6 ps, 0.8%. The modes nearest Γ also stand for the longer waves that the mesh misses, so their shares, and those of the lowest frequencies, depend on the mesh. The four-phonon rates are sampled at random, so the lifetime and share of a mode that is scattered mostly that way can be far off.", "It would be 28% higher without four-phonon scattering, the same with one isotope of each element, and 2% lower by relaxation times, which treat every collision as resisting the flow. Tunnelling between modes gives 15% of it, or 0.46 W/(m K), which is left out of the shares of the heat above. Our own correction for the longest sound waves, which phono3py's mesh samples poorly, gives 5% of the conductivity. In grains of 100 nm, whose walls scatter every phonon, it is 2.90 W/(m K), or 92% as much. Of the heat in those grains, tunnelling aside, half is carried below 89 cm⁻¹ and nine tenths below 326, and the lowest three branches carry 64%. With the bulk crystal's tunnelling, the conductivity within such a grain is 2.26 W/(m K) along a, 2.75 along b and 4.64 along c. Tunnelling isn't calculated again for the mean values without four-phonon scattering, with one isotope of each element and in grains, but is held at 0.46 W/(m K).", "By the fitted force constants, the lowest optical mode at Γ is 66 cm⁻¹, with 100% of its kinetic energy on F; and the lowest mode of the waves that double the cell, at q = (1/2, 0, 0), is 71 cm⁻¹, moving the atoms mostly along c, with 65% of its kinetic energy on Cu and 35% on F.", "At 600 K its phonons are strongly damped. Heat then also shifts their frequencies, which is left out, and can change the value by a third or more.", "A separate calculation of its harmonic spectrum, by frozen waves, found no imaginary mode at its own wavevectors.", "The remaining notes are on the crystal's structure and ground state.", "Only estimates put some other structures of this formula higher, so one may still be lower. They rest partly on a stored DFT result in the DFT code's r²SCAN, and partly on a structure that a learned potential relaxed, and DFT didn't.", "Without a U, the gap in r²SCAN of a compound with moments on an open d shell can be several times too narrow."]}, "run_times": {"this_property": ["Drawing of randomly displaced supercells: 2 s on 4 vCPUs (Intel Xeon).", "r²SCAN single point, 122 runs (spin-polarised): from 12 s (36 atoms, 12 k-points) to 60 s (60 atoms, 3×3×3 k-mesh) on 16 vCPUs (AMD EPYC), summing to 52 min.", "PBEsol+U single point, 5 runs (12 atoms, spin-polarised): from 7 s (36 k-points, light settings) to 24 s (294 k-points) on 4 vCPUs (AMD EPYC), summing to 63 s.", "PBEsol+U search for the lowest filling of the orbitals, 2 runs (12 atoms, 24 k-points, spin-polarised, light settings): 6 to 12 s each on 4 vCPUs (AMD EPYC).", "PBEsol+U relaxation (12 atoms, 72 k-points, spin-polarised, 7 steps): 12 s on 16 vCPUs (AMD EPYC).", "PBEsol+U single point with band energies, 2 runs (12 atoms, 294 k-points, spin-polarised): 7 s (bands at 34 k-points) and 13 s (bands at 153 k-points) on 16 vCPUs (AMD EPYC).", "PBEsol+U DFPT permittivity and Born charges with their ground state (12 atoms, 72 k-points, spin-polarised): 64 s on 16 vCPUs (AMD EPYC).", "phono3py and FourPhonon, phonon Boltzmann transport with three-phonon scattering and randomly sampled four-phonon processes, after a fit of force constants to given forces (6 atoms, 2,057 three-phonon q-points): 4.8 min on 16 vCPUs (AMD EPYC).", "Together these used 16 vCPU-hours."]}}